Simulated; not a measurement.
{"formula": "LuFe6Ge6", "space_group": "P6/mmm", "property": "magnetic moments under pressure", "method": {"name": "r²SCAN, from cells of slightly less and more volume with the shape and atoms relaxed, at 0 K", "program": "dft", "known_error": "In our tests of r²SCAN on three strongly magnetic metals, the net moment's fall with pressure was within 12% of the measured one in two of them, but three times too small in YFe₂, and in 29 crystals whose d ln m/d ln V was 1 or more, another meta-GGA found no magnetic order in half, and typically differed by a factor of two in the rest."}, "notes": ["The remaining notes are on the crystal's structure and ground state.", "r²SCAN can give a metal moments that are too large, or that the real one lacks, and can choose the wrong order."], "structure": {"cell": {"a": 5.096, "c": 8.133}, "sites": [["Lu", "1a", 0, 0, 0], ["Fe", "6i", 0.5, 0, 0.2497], ["Ge", "2c", "1/3", "2/3", 0], ["Ge", "2d", "1/3", "2/3", 0.5], ["Ge", "2e", 0, 0, 0.3444]], "relaxed_in": "r²SCAN", "starting_structure": "a calculated one from the Materials Project"}, "values": {"log_moment_slope_with_log_volume": 0.88, "hydrostatic_bulk_modulus_GPa": 130}, "ground_state": {"method": "r²SCAN", "program": "dft", "energy_above_hull_meV_per_atom": 0, "magnetic_order": "antiferromagnetic"}, "notes_on_the_results": {"notes": ["With 2% less and more volume (steps of 0.02 in ln V), and the shape and atoms relaxed, in the same magnetic order, the pressure changes by +2.73 and −2.47 GPa, which is a bulk modulus of 130 GPa. Each 1% of volume changes a by 0.37% and c by 0.27%.", "The integral of the spin density's size, which is 1.29 μB per atom, changes by −1.77% when squeezed and by +1.74% when stretched, so d ln m/d ln V is 0.88."]}, "run_times": {"this_property": ["r²SCAN relaxation in a fixed cell, 5 runs (13 atoms, 600 k-points, spin-polarised): from 30 s to 39 s (both of those: 2 steps) on 16 vCPUs, summing to 3.0 min."]}}